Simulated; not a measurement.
{"formula": "C6H7BrO3", "space_group": "P2_12_12_1", "property": "point defect", "of": {"defect": "F on O's site", "site_is_one_of": [["O", "4a", 0.0158, 0.6733, 0.132], ["O", "4a", 0.1795, 0.5268, 0.7352], ["O", "4a", 0.2369, 0.6296, 0.9536]]}, "method": {"name": "HSE06 supercell at one k-point, with the atoms held where r²SCAN+rVV10 left them after a search in PBEsol, and corrected for its size", "program": "VASP 6.6.1, with our DFT code for the band gap and the permittivities, and pydefect 0.10.1 for the correction"}, "notes": ["Charges from +1 to −1 were calculated, in a supercell of 136 atoms whose images lie 10.5 Å apart. There, at one mean-value k-point, away from Γ, VASP relaxed 14 defect structures with PBEsol, and then, with r²SCAN+rVV10, the best at each charge that the defect held. A relaxation stops, often at its first step in the second functional, once it is predicted to gain under 4 meV more in the first or 8 meV in the second, and that gain is counted. One that runs out of steps may have up to 50 meV left. The size correction (after Kumagai and Oba) uses a static permittivity of 3.1 to 4.1 by axis.", "Only the nearest neighbours are listed, so longer bonds may be left out.", "The remaining notes are on the crystal's structure and ground state.", "In a crystal of molecules, the gap in r²SCAN+rVV10 was typically 35 to 45% narrower than by G₀W₀ in our tests."], "caution": "Some of these results are doubtful; see the notes after them.", "values": {"host_band_gap_eV": 5.37, "stable_charges": [1, 0, -1], "transition_levels": [{"charges": "+1/0", "above_valence_band_eV": 2.5, "below_conduction_band_eV": 2.87}, {"charges": "0/-1", "above_valence_band_eV": 3.94, "below_conduction_band_eV": 1.43}]}, "structure": {"cell": {"a": 6.341, "b": 8.372, "c": 12.366}, "sites": [["C", "4a", 0.0235, 0.1794, 0.1755], ["C", "4a", 0.0422, 0.5949, 0.4089], ["C", "4a", 0.1025, 0.4437, 0.8282], ["C", "4a", 0.1147, 0.7229, 0.2307], ["C", "4a", 0.1725, 0.3553, 0.7331], ["C", "4a", 0.2374, 0.4643, 0.9278], ["H", "4a", 0.0653, 0.9589, 0.6573], ["H", "4a", 0.0922, 0.2513, 0.3917], ["H", "4a", 0.0552, 0.3065, 0.6779], ["H", "4a", 0.1363, 0.8533, 0.23], ["H", "4a", 0.1842, 0.2231, 0.1806], ["H", "4a", 0.1672, 0.3969, 0.9949], ["H", "4a", 0.1613, 0.6483, 0.0226], ["O", "4a", 0.0158, 0.6733, 0.132], ["O", "4a", 0.1795, 0.5268, 0.7352], ["O", "4a", 0.2369, 0.6296, 0.9536], ["Br", "4a", 0.1533, 0.0412, 0.9791]], "relaxed_in": "r²SCAN+rVV10", "starting_structure": "a measured one from the Crystallography Open Database"}, "ground_state": {"method": "r²SCAN+rVV10", "program": "our DFT code", "energy_above_hull_meV_per_atom": 347, "magnetic_order": "none"}, "notes_on_the_results": {"notes": ["VASP then ran HSE06 on three of the defect's structures and on the perfect cell, with the atoms held. Those are the states that were stable in r²SCAN or might become so, and the hybrid hasn't tested any other charge. The valence-band top is the perfect cell's highest level, moved by r²SCAN's step from its k-point to the true top, and the gap of 5.4 eV is HSE06's by our DFT code.", "As the Fermi level rises through the gap, the defect's charge goes from +1 to 0, then −1. (+1/0) lies 2.50 eV above the valence-band top and 2.87 eV below the conduction-band bottom. (0/−1) lies 3.94 eV above the valence-band top and 1.43 eV below the conduction-band bottom.", "Counting from the valence-band top, the study from r²SCAN+rVV10's energies, in the same gap, has (+1/0) at 2.44 eV; (0/−1) at 3.78 eV.", "At a charge of +1, it has 1 C at 1.42 Å, where O had 2 C at 1.43 Å (of which 1 C is now 2.36 Å away), and lies 0.6 Å off the site, and one H atom has moved 1.9 Å off its site. At a charge of 0, with one unpaired electron and 66% of the atoms' spin on two C, it has 1 C at 1.42 Å, where O had 2 C at 1.43 Å (of which 1 C is now 2.36 Å away), and lies 0.7 Å off the site, and one H atom has moved 2.0 Å off its site. At a charge of −1, it has 1 H at 1.57 Å, where O had 2 C at 1.43 Å (of which 2 C are now 3.12 Å away), and lies 1.8 Å off the site.", "It didn't settle on every site, so a lower one may have been missed.", "HSE06 often makes so wide a gap too narrow, by a few tenths of an eV or, in the widest, by over 2 eV, so levels may lie further from one edge or both than is given, and one just inside the true gap may be missed.", "The remaining notes are on the crystal's structure and ground state.", "Its volume ends 5% smaller than in the measured structure from which it began. The calculation leaves out thermal and zero-point expansion."], "on_the_method": {"known_error": "Twenty donors' levels were 0.13 eV from measured ones on average, but the eight deeper than 0.1 eV were 0.3 off and the worst 1.2."}}, "run_times": {"this_property": ["Our DFT code, r²SCAN single point, 2 runs (68 atoms): 13 s (18 k-points) and 17 s (72 k-points) on 16 vCPUs.", "Our DFT code, r²SCAN single point with band energies, 3 runs (68 atoms): from 9 s (18 k-points, bands at 4 k-points) to 26 s (18 k-points, bands at 36 k-points) on 16 vCPUs (AMD EPYC), summing to 53 s.", "Our DFT code, HSE06 single point (68 atoms, 12 k-points): 82 s on 32 vCPUs (Intel Xeon).", "Our DFT code, r²SCAN DFPT Γ-point phonons, permittivity and Born charges with their ground state (68 atoms, 18 k-points, further k-points of its own for the field's response): 2.6 min on 16 vCPUs (AMD EPYC).", "pydefect, finite-size charge corrections, 16 runs: 2 to 3 s each on 4 vCPUs (AMD EPYC), summing to 35 s.", "Its runs, timed or not, include those on the perfect crystal, and the semilocal search for the defect's structures."]}}